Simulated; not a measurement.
{"formula": "Ca3Al2O6", "space_group": "I4/mmm", "property": "Bader charges", "method": {"name": "r²SCAN, with Bader's analysis of the density", "program": "our DFT code", "known_error": "In our tests on over 100 crystals, our DFT code's and VASP's mean charges of an element differed by 0.01 e in the median, and by about 0.3 e at most, in perchlorates, where our DFT code's match a calculation with all the electrons."}, "notes": ["A Bader charge is not an oxidation state: in a salt it's usually smaller, and in an alloy it also counts how the atoms share the space.", "Our own script averages the atoms' charges, and gives any maximum of the density on a bond between two like atoms of a non-metal or metalloid to those atoms.", "The remaining notes are on the crystal's structure and ground state.", "The gap in r²SCAN is typically 20 to 30% too narrow, by our tests."], "structure": {"cell": {"a": 3.655, "c": 18.892}, "sites": [["Ca", "2a", 0, 0, 0], ["Ca", "4e", 0, 0, 0.1829], ["Al", "4e", 0, 0, 0.3975], ["O", "4e", 0, 0, 0.3031], ["O", "8g", 0, 0.5, 0.0832]], "relaxed_in": "r²SCAN", "starting_structure": "a calculated one from the Open Quantum Materials Database"}, "values": {"mean_charges_e": {"Ca": 1.58, "Al": 2.56, "O": -1.64}, "mean_basin_volumes_Å3": {"Ca": 11.3, "Al": 3.4, "O": 14.2}}, "ground_state": {"method": "r²SCAN", "program": "our DFT code", "energy_above_hull_meV_per_atom": 42, "magnetic_order": "none"}, "run_times": {"this_property": ["Our DFT code, r²SCAN single point with Bader charges (11 atoms, 288 k-points): 9 s on 4 vCPUs (AMD EPYC)."]}}